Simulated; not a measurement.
{"subject": "a clean grain boundary", "material": "W (bcc)", "boundary": "Σ3 (44-5)/(-2-27)[1-10] asymmetric tilt boundary", "method": "Plane-wave PAW DFT in our DFT code, at 0 K, without vibrations or spin–orbit coupling. The cell is a periodic bicrystal of 133 atoms, with two equivalent boundaries about 14 Å apart. r²SCAN relaxed its atoms (to 0.01 eV/Å, from a shaken start in place of the program's test for saddles) and its third vector, with the other two held at r²SCAN's bulk lattice. The boundary's energy is the bicrystal's excess over the perfect crystal, on the same k-points in the plane. The work of separation is the energy to part one boundary into two faces in the same repeat, so it has no plastic work and no larger reconstruction. The faces are as the cut leaves them, and may keep part of the boundary. r²SCAN relaxed the faces on a coarser mesh, and their energy is on the bicrystal's. The values in PBEsol and RPBE are single points on r²SCAN's structures, scaled evenly to each method's own bulk volume. The bicrystal's mesh has 48 k-points, a Gaussian smearing of 0.15 eV is extrapolated to none, and the smooth cutoff's middle is 450 eV in r²SCAN, 450 eV in PBEsol and 450 eV in RPBE. The search for lower electronic states was on for these energies.", "search": "Potentials only proposed the structures. 1,631 trials, many with annealing, varied the grains' slide and the boundary's number of atoms, in one coincidence cell alone. Most ran on the learned potential NEP89, and the learned potential PET-MAD ranked the best. The first two searches, which were independent, ended on the same energy. No other form came close on the potential, and r²SCAN relaxed this one. The cut is the weakest that the potential found among 105 flat and wavy ones, with the two weakest compared in r²SCAN.", "lab_check": "This sort missed its lab check, of clean boundaries in metals. The median of three of our higher-energy boundaries stood for a polycrystal. The energies were measured hot, and ours are at 0 K. Works of separation are unchecked.", "our_tests": "These are of samples from all our crystals. Of 62 boundaries searched again, about three times as long and from other seeds, 4 fell by 3 to 5% in energy and no other by over 1%. In 30, grains 1.7 times as thick changed the energy by 1.3% on average (at most 6.5%), and the excess volume by 0.03 Å (10% of its mean). Relaxing 13 again, with no symmetry and the program's own tolerances and test for saddles, left 12 within 0.5%, while one grain of the other transformed. On six, VASP's r²SCAN was within 3% of our DFT code's in the work of separation, and in the energy within 4%, or 0.003 J/m² for a twin of 0.02.", "geometry": {"disorientation_deg": 60.0, "lower_grain's_directions": {"x": "[1-10]", "y": "[-5-5-8]"}, "r²SCAN_lattice_constants_A": [3.169, 3.169, 3.169], "in_series": ["the misorientation of the (111) twin, on other planes through [1-10], at 76.7° (the plane's inclination to (111))"]}, "boundary_energy_J_m2": {"r²SCAN": 1.233, "PBEsol": 1.143, "RPBE": 1.072}, "work_of_separation_J_m2": {"r²SCAN": 6.67, "PBEsol": 6.85, "RPBE": 5.85}, "agreement": "The methods agree on the sign of the boundary's energy, and span 13% of r²SCAN's value. The methods agree on the sign of the work of separation, and span 15% of r²SCAN's value.", "r²SCAN_plain_faces": {"about": "r²SCAN relaxed the perfect crystal's slab, 14 Å thick or more and in its smallest repeat, at the flat cut on this plane that the potential found weakest. Where the grains' planes differ, it's the mean of their two slabs. The work to those faces is the work of that cleaving less the boundary's energy.", "work_of_cleaving_the_perfect_crystal_J_m2": 7.92, "work_of_separation_to_those_faces_J_m2": 6.69}, "r²SCAN_form": {"about": "A bond joins atoms within 3.83 Å. An atom is disturbed if its nearest shells, of twelve or more atoms, lie, as a root mean square, over a tenth of the shortest bond from their places in either grain. A hole's radius is the distance from its middle to the nearest nucleus. Counts are for one boundary.", "excess_volume_A3_per_A2": 0.12, "repeat_in_coincidence_cells": 1, "repeat's_area_A2": 75.8, "the_boundary's_plane_is": "no mirror or glide plane", "disturbed_atoms_per_nm2": 23.7, "net_bonds_missing_per_nm2": 5.3, "bonds_cut_in_separation_per_nm2": 62.0, "shortest_distances_A": {"bicrystal": {"W–W": 2.54}, "bulk": {"W–W": 2.74}}, "roomiest_hole's_radius_A": {"bicrystal": 2.12, "bulk": 1.77}}, "r²SCAN_sites": {"about": "The 12 most disturbed of the boundary's unlike sites, and then the bulk's.", "columns": ["element", "height_over_the_boundary_A", "in_each_repeat", "bonds", "shortest_bond_A", "mean_bond_A", "voronoi_volume_A3", "bader_charge_e"], "rows": [["W", -0.76, 1, 12, 2.54, 2.85, 15.7, -0.13], ["W", -0.09, 1, 14, 2.54, 2.94, 15.8, 0.02], ["W", 0.85, 1, 14, 2.74, 2.95, 16.5, 0.06], ["W", 0.22, 1, 14, 2.75, 2.96, 16.5, 0.01], ["W", -0.43, 1, 14, 2.74, 2.95, 16.5, 0.02], ["W", -1.08, 1, 14, 2.73, 2.95, 16.4, 0.01], ["W", 0.57, 1, 14, 2.63, 2.95, 16.0, 0.0], ["W", -1.75, 1, 14, 2.74, 2.93, 16.1, 0.03], ["W", -1.33, 1, 12, 2.56, 2.86, 16.0, -0.14], ["W", 1.19, 1, 14, 2.67, 2.96, 16.1, 0.0], ["W", 1.45, 1, 14, 2.74, 3.01, 17.9, 0.1], ["W", 1.8, 1, 14, 2.7, 2.96, 16.1, -0.01], ["W", "bulk", null, 14, 2.74, 2.93, 15.9, 0.0]]}, "r²SCAN_structure": {"about": "The relaxed bicrystal, in Cartesian Å. One boundary lies at z = 14.07, and the other at about -1.", "cell": [[4.482, 0.0, 0.0], [2.241, 16.918, 0.0], [-2.241, -0.353, 28.146]], "atoms": ["W 2.24 9.72 0.18", "W 4.48 3.27 0.38", "W 4.48 13.66 0.60", "W 2.24 7.11 0.80", "W 0.00 0.59 1.01", "W 4.48 10.98 1.21", "W 2.24 4.46 1.41", "W 2.24 14.82 1.66", "W 4.48 8.32 1.84", "W 2.24 1.79 2.04", "W 2.24 12.15 2.31", "W 4.48 5.65 2.47", "W 4.48 16.03 2.69", "W 2.24 9.49 2.91", "W 4.48 2.97 3.09", "W 4.48 13.35 3.33", "W 2.24 6.83 3.52", "W 0.00 0.30 3.73", "W 4.48 10.68 3.96", "W 2.24 4.16 4.14", "W 2.24 14.55 4.37", "W 4.48 8.01 4.57", "W 2.24 1.49 4.77", "W 2.24 11.87 5.00", "W 4.48 5.34 5.19", "W 4.48 15.74 5.41", "W 2.24 9.20 5.63", "W 0.00 2.67 5.82", "W 4.48 13.06 6.05", "W 2.24 6.53 6.25", "W 0.00 0.00 6.46", "W 4.48 10.39 6.68", "W 2.24 3.86 6.88", "W 2.24 14.25 7.10", "W 4.48 7.72 7.30", "W 2.24 1.18 7.51", "W 2.24 11.58 7.73", "W 4.48 5.04 7.92", "W 4.48 15.43 8.15", "W 2.24 8.91 8.36", "W 0.00 2.37 8.55", "W 4.48 12.76 8.79", "W 2.24 6.24 8.97", "W 2.24 16.61 9.20", "W 4.48 10.09 9.41", "W 2.24 3.56 9.60", "W 2.24 13.95 9.84", "W 4.48 7.43 10.01", "W 2.24 0.89 10.24", "W 2.24 11.27 10.46", "W 0.00 4.76 10.61", "W 4.48 15.13 10.88", "W 2.24 8.60 11.08", "W 0.00 2.09 11.27", "W 4.48 12.46 11.51", "W 2.24 5.94 11.72", "W 2.24 16.33 11.92", "W 4.48 9.80 12.12", "W 2.24 3.26 12.32", "W 2.24 13.65 12.55", "W 0.00 7.19 12.74", "W 2.24 0.54 12.99", "W 2.24 10.95 13.18", "W 0.00 4.70 13.31", "W 4.48 14.77 13.65", "W 2.24 8.29 13.79", "W 0.00 2.24 13.99", "W 4.48 12.09 14.29", "W 2.24 16.62 14.64", "W 2.24 4.52 14.78", "W 4.48 9.40 14.92", "W 2.24 14.02 15.26", "W 2.24 1.87 15.42", "W 0.00 6.70 15.52", "W 2.24 11.39 15.87", "W 4.48 16.12 16.06", "W 0.00 3.98 16.21", "W 2.24 8.75 16.48", "W 4.48 13.47 16.68", "W 0.00 1.28 16.89", "W 2.24 6.08 16.98", "W 4.48 10.81 17.31", "W 2.24 15.52 17.54", "W 2.24 3.39 17.69", "W 0.00 8.13 17.88", "W 2.24 12.86 18.17", "W 2.24 0.70 18.34", "W 0.00 5.47 18.51", "W 2.24 10.20 18.78", "W 4.48 14.95 18.99", "W 0.00 2.80 19.15", "W 2.24 7.54 19.36", "W 4.48 12.27 19.62", "W 0.00 0.12 19.81", "W 2.24 4.89 19.96", "W 0.00 9.61 20.24", "W 2.24 14.35 20.46", "W 2.24 2.21 20.61", "W 0.00 6.96 20.83", "W 2.24 11.68 21.11", "W 4.48 16.45 21.26", "W 0.00 4.29 21.45", "W 2.24 9.03 21.71", "W 4.48 13.76 21.92", "W 0.00 1.62 22.09", "W 2.24 6.37 22.29", "W 0.00 11.09 22.57", "W 2.24 15.86 22.74", "W 2.24 3.70 22.90", "W 0.00 8.43 23.19", "W 2.24 13.18 23.38", "W 2.24 1.04 23.54", "W 0.00 5.75 23.77", "W 2.24 10.48 24.09", "W 4.48 15.28 24.18", "W 0.00 3.09 24.39", "W 2.24 7.81 24.59", "W 0.00 12.59 24.86", "W 0.00 0.44 25.01", "W 2.24 5.17 25.20", "W 0.00 9.87 25.55", "W 2.24 14.69 25.65", "W 2.24 2.54 25.81", "W 0.00 7.17 26.15", "W 2.24 12.05 26.29", "W 2.24 -0.05 26.43", "W 0.00 4.48 26.78", "W 0.00 14.32 27.09", "W 2.24 8.27 27.28", "W 0.00 1.79 27.43", "W 0.00 11.87 27.76", "W 2.24 5.62 27.89", "W 2.24 16.02 28.08"]}, "run_times": ["search for the boundary's low forms, on the learned potential NEP89 (in LAMMPS) and the learned potential PET-MAD, 2 runs: 494 to 528 s each on 16 vCPUs (AMD EPYC).", "r²SCAN relaxation of the bulk, in our DFT code (1 atoms): 18 s on 16 vCPUs (AMD EPYC).", "r²SCAN relaxation of one form of the boundary, with single points of it and of the perfect crystal, in our DFT code (133 atoms): 813 s on 32 vCPUs (AMD EPYC 9755).", "r²SCAN single points of the bicrystal and the perfect crystal, in our DFT code (133 atoms): 6,836 s on 32 vCPUs (AMD EPYC 9755).", "search for the weakest cut, on the learned potential PET-MAD (133 atoms): 85 s on 16 vCPUs (AMD EPYC).", "r²SCAN relaxation and single point of the cleaved cell, in our DFT code, 2 runs (133 atoms): 3,326 to 4,028 s each on 32 vCPUs (AMD EPYC, AMD EPYC 9755).", "PBEsol relaxation of the bulk, in our DFT code (1 atoms): 13 s on 16 vCPUs (AMD EPYC).", "PBEsol single points of the bicrystal and the perfect crystal, in our DFT code (133 atoms): 1,650 s on 32 vCPUs (Intel Xeon).", "PBEsol single point of the cleaved cell, in our DFT code (133 atoms): 676 s on 32 vCPUs (AMD EPYC).", "RPBE relaxation of the bulk, in our DFT code (1 atoms): 14 s on 16 vCPUs (AMD EPYC).", "RPBE single points of the bicrystal and the perfect crystal, in our DFT code (133 atoms): 4,903 s on 32 vCPUs (Intel Xeon).", "RPBE single point of the cleaved cell, in our DFT code (133 atoms): 1,087 s on 32 vCPUs (Intel Xeon).", "search for the perfect crystal's weakest flat cut, on the learned potential PET-MAD (67 atoms): 49 s on 8 vCPUs (AMD EPYC).", "r²SCAN relaxation and single point of the cleaved cell, in our DFT code, 2 runs (67 atoms): 755 to 1,056 s each on 16 vCPUs (AMD EPYC)."]}